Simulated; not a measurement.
{"material": "amorphous TiO₂ on SiGe₃", "family": "amorphous insulators on silicon, germanium and other cubic channels", "design": {"channel": "SiGe3", "host": "Ti", "guest": null, "share": 0.3, "nitrogen": 0}, "what": "one periodic stack of amorphous TiO₂ and SiGe₃(001), with two interfaces", "formula": "Ti41Ge64O98Si24", "method": "A stack is periodic, with two abrupt interfaces on SiGe₃(001), and has no native oxide, interlayer, hydrogen or fixed charge. The insulator has just enough extra anions to take the electrons of the faces' cut bonds. The channel is an unstrained, ordered cell of eight atoms, and not a random alloy. The insulator was melted and quenched between the faces by the learned potential PET-MAD, with every mass set to 25 u, under restraints that keep the channel whole, its back bonds free of anions, the anions apart and the film unpolarised. Then r²SCAN relaxed it for up to about eight steps at one k-point, with the channel's inner planes held, and lined up the two sides by the potentials at their atoms. The insulator's edges are medians over 6 cells of the glass alone, which PET-MAD quenched and r²SCAN relaxed. They are from PBE0 with 1/ε∞ of exact exchange, in one snapshot of PET-MAD's zero-point and 300 K vibrations. The channel's edges are HSE06's at r²SCAN's lattice, with the valence edge raised as spin–orbit coupling raises r²SCAN's. The code is our DFT code, but for the channel's lattice and spin–orbit shift and the glass's ε∞, which are VASP's.", "check_against_measurements": {"summary": "This method failed its check, against internal photoemission from one group on 12 channels and photoemission from seven groups on silicon. Between channels, a change in the insulator's conduction edge over the channel's valence edge was 0.68 eV off (root mean square), where 0.5 was allowed and predicting no change gives 0.70. A change of insulator was 0.69 eV off for electrons, against 0.64, and 0.87 for holes, against 0.92. Without silica, both were about twice as far off as predicting no change. Against internal photoemission, the conduction edges of insulators other than silica lay 0.5 eV too low on silicon, on average, and 0.5 eV too high on germanium. Barriers for holes were 0.7 eV too high on average, and Al₂O₃'s and HfO₂'s on silicon 0.9 to 2.3 eV too high. Nine of the alloy channels weren't compared, SiGe among them. The channel's gap, which the barrier for electrons subtracts, is unchecked, as are the density, the permittivity and the bonds.", "properties": {}}, "caveats": ["The potential feels no long-range field, and it sets where the ions near the interface end up, and so the interface's dipole. Melting eight pairs again in r²SCAN moved their mean barriers by up to 0.7 eV, and the standard errors leave that out.", "A stack has a gap if r²SCAN gives it over 0.3 eV at its one k-point. The others are averaged in, and the mean is unsound if they are the majority.", "By our own rule, a cell is partly crystallised if its cations' strongest Bragg peak is over half a perfect crystal's. Glassy ones have 0.15 to 0.4 of it, and some lie between.", "The hybrid's gaps of these glasses can miss those of real films by about 2 eV either way. Silica's is 9.9 eV against a measured 8.9 (Afanas'ev and Stesmans, 2000)."], "this_stack": {"electron_barrier_ev": 0.94, "hole_barrier_ev": 2.902, "r2scan_gap_at_one_k_point_ev": 1.012}, "mean_of_all_stacks": {"electron_barrier_ev": 0.695, "hole_barrier_ev": 3.148, "percent_with_a_gap": 100.0}, "partly_crystallised": false, "strongest_bragg_peak_of_the_cations": 0.202, "mean_atom_of_the_channel_faces": {"bonds_to_insulator_anions": 2.0, "bonds_to_insulator_cations": 0.062, "bonds_along_the_face": 0.0, "share_with_under_four_bonds": 0.0}, "largest_force_left_ev_angstrom": 0.073, "quench_ps": 14.1, "structure_from_learned_potential": {"lattice_angstrom": [[11.229, 0.0, 0.0], [0.0, 11.229, 0.0], [0.0, 0.0, 31.509]], "sites_fractional": [["Ge", 0.045, 0.0407, 0.4391], ["Ge", 0.2489, 0.2442, 0.4349], ["Ge", 0.9857, 0.4773, 0.4446], ["Ge", 0.2744, 0.7659, 0.4466], ["Ge", 0.4867, 0.9769, 0.4456], ["Ge", 0.7778, 0.2696, 0.4434], ["Ge", 0.4554, 0.4518, 0.4559], ["Ge", 0.7467, 0.7296, 0.4515], ["Ge", 0.3816, 0.1144, 0.3975], ["Ge", 0.376, 0.6119, 0.4052], ["Ge", 0.8818, 0.1286, 0.3979], ["Ge", 0.8735, 0.6192, 0.4016], ["Si", 0.1252, 0.3789, 0.397], ["Si", 0.1373, 0.8785, 0.4006], ["Si", 0.6215, 0.3779, 0.4063], ["Si", 0.6336, 0.8692, 0.4045], ["Si", 0.2517, 0.9975, 0.3549], ["Si", 0.2504, 0.5024, 0.3568], ["Si", 0.7504, 0.9968, 0.3588], ["Si", 0.7428, 0.4984, 0.3587], ["Ge", 0.0028, 0.2544, 0.354], ["Ge", 0.002, 0.7525, 0.3591], ["Ge", 0.506, 0.2525, 0.3581], ["Ge", 0.5035, 0.7466, 0.3599], ["Ge", 0.1264, 0.1236, 0.3118], ["Ge", 0.3736, 0.3764, 0.3118], ["Ge", 0.1264, 0.6236, 0.3118], ["Ge", 0.3736, 0.8764, 0.3118], ["Ge", 0.6264, 0.1236, 0.3118], ["Ge", 0.8736, 0.3764, 0.3118], ["Ge", 0.6264, 0.6236, 0.3118], ["Ge", 0.8736, 0.8764, 0.3118], ["Ge", 0.0014, 0.9986, 0.2663], ["Ge", 0.2486, 0.2514, 0.2663], ["Ge", 0.0014, 0.4986, 0.2663], ["Ge", 0.2486, 0.7514, 0.2663], ["Ge", 0.5014, 0.9986, 0.2663], ["Ge", 0.7486, 0.2514, 0.2663], ["Ge", 0.5014, 0.4986, 0.2663], ["Ge", 0.7486, 0.7514, 0.2663], ["Ge", 0.3736, 0.1236, 0.2217], ["Ge", 0.3736, 0.6236, 0.2217], ["Ge", 0.8736, 0.1236, 0.2217], ["Ge", 0.8736, 0.6236, 0.2217], ["Si", 0.1264, 0.3764, 0.2217], ["Si", 0.1264, 0.8764, 0.2217], ["Si", 0.6264, 0.3764, 0.2217], ["Si", 0.6264, 0.8764, 0.2217], ["Si", 0.2486, 0.9986, 0.1782], ["Si", 0.2486, 0.4986, 0.1782], ["Si", 0.7486, 0.9986, 0.1782], ["Si", 0.7486, 0.4986, 0.1782], ["Ge", 0.0014, 0.2514, 0.1782], ["Ge", 0.0014, 0.7514, 0.1782], ["Ge", 0.5014, 0.2514, 0.1782], ["Ge", 0.5014, 0.7514, 0.1782], ["Ge", 0.1264, 0.1236, 0.1336], ["Ge", 0.3736, 0.3764, 0.1336], ["Ge", 0.1264, 0.6236, 0.1336], ["Ge", 0.3736, 0.8764, 0.1336], ["Ge", 0.6264, 0.1236, 0.1336], ["Ge", 0.8736, 0.3764, 0.1336], ["Ge", 0.6264, 0.6236, 0.1336], ["Ge", 0.8736, 0.8764, 0.1336], ["Ge", 0.9968, 0.0035, 0.0861], ["Ge", 0.2441, 0.2507, 0.0891], ["Ge", 0.999, 0.5062, 0.0845], ["Ge", 0.2422, 0.7513, 0.0868], ["Ge", 0.4995, 0.0017, 0.0916], ["Ge", 0.7485, 0.2532, 0.0897], ["Ge", 0.4987, 0.504, 0.0885], ["Ge", 0.7526, 0.7524, 0.0845], ["Ge", 0.3668, 0.1159, 0.0484], ["Ge", 0.3605, 0.6125, 0.0431], ["Ge", 0.8611, 0.1272, 0.0419], ["Ge", 0.8709, 0.6265, 0.0339], ["Si", 0.1281, 0.3745, 0.0432], ["Si", 0.1248, 0.8851, 0.0418], ["Si", 0.636, 0.388, 0.0472], ["Si", 0.6244, 0.8917, 0.0464], ["Si", 0.2777, 0.9764, 0.0003], ["Si", 0.2856, 0.4423, 0.9989], ["Si", 0.7001, 0.0447, 0.9995], ["Si", 0.7565, 0.4765, 0.9919], ["Ge", 0.9738, 0.2751, 0.0015], ["Ge", 0.0055, 0.7694, 0.9922], ["Ge", 0.5019, 0.2521, 0.0153], ["Ge", 0.4803, 0.7699, 0.0121], ["O", 0.2949, 0.868, 0.6561], ["O", 0.9355, 0.3369, 0.6684], ["O", 0.2782, 0.4534, 0.7285], ["O", 0.9744, 0.9712, 0.4817], ["O", 0.8908, 0.7792, 0.7006], ["O", 0.0682, 0.8563, 0.8387], ["Ti", 0.729, 0.0912, 0.7551], ["Ti", 0.2102, 0.8745, 0.6078], ["O", 0.8446, 0.1556, 0.6299], ["Ti", 0.5337, 0.8491, 0.7577], ["O", 0.6865, 0.5882, 0.6614], ["O", 0.1464, 0.1464, 0.4625], ["O", 0.0189, 0.5422, 0.5737], ["O", 0.9515, 0.3844, 0.8083], ["O", 0.7218, 0.6266, 0.8199], ["O", 0.0252, 0.4057, 0.8929], ["O", 0.7373, 0.0028, 0.9515], ["O", 0.7858, 0.5335, 0.7455], ["O", 0.2381, 0.0234, 0.863], ["O", 0.0616, 0.2667, 0.591], ["O", 0.6156, 0.9806, 0.7406], ["O", 0.4324, 0.3548, 0.8162], ["O", 0.9451, 0.6188, 0.6484], ["Ti", 0.2458, 0.8579, 0.7099], ["O", 0.1813, 0.0389, 0.606], ["O", 0.5789, 0.8014, 0.5402], ["Ti", 0.0703, 0.3706, 0.6943], ["O", 0.4679, 0.4879, 0.5105], ["Ti", 0.9514, 0.7653, 0.8182], ["Ti", 0.9133, 0.9139, 0.5288], ["O", 0.5139, 0.7803, 0.6232], ["O", 0.7617, 0.983, 0.5363], ["O", 0.0331, 0.5023, 0.7242], ["O", 0.6055, 0.7103, 0.8892], ["O", 0.8309, 0.7054, 0.5821], ["O", 0.4748, 0.0201, 0.91], ["O", 0.2009, 0.4537, 0.8172], ["Ti", 0.7515, 0.2776, 0.608], ["O", 0.605, 0.7134, 0.7385], ["O", 0.4893, 0.4633, 0.9012], ["Ti", 0.9821, 0.2517, 0.8989], ["Ti", 0.6364, 0.5701, 0.7186], ["O", 0.3764, 0.8758, 0.9898], ["Ti", 0.0062, 0.2357, 0.7947], ["O", 0.0258, 0.096, 0.6712], ["O", 0.6601, 0.2239, 0.565], ["O", 0.226, 0.4598, 0.5525], ["Ti", 0.5099, 0.1923, 0.6079], ["O", 0.884, 0.3704, 0.4659], ["Ti", 0.1093, 0.4215, 0.5923], ["O", 0.1655, 0.7098, 0.6997], ["O", 0.8631, 0.0324, 0.7248], ["Ti", 0.5336, 0.6241, 0.6286], ["O", 0.151, 0.6127, 0.8781], ["Ti", 0.0398, 0.1087, 0.6088], ["O", 0.3449, 0.3366, 0.4665], ["Ti", 0.1183, 0.0985, 0.7247], ["O", 0.5689, 0.8405, 0.8134], ["Ti", 0.7357, 0.231, 0.8383], ["O", 0.275, 0.0491, 0.7187], ["Ti", 0.8155, 0.5028, 0.7995], ["O", 0.3829, 0.8694, 0.4633], ["O", 0.0472, 0.5534, 0.4875], ["O", 0.9454, 0.597, 0.8285], ["Ti", 0.0706, 0.4987, 0.8487], ["O", 0.5701, 0.4393, 0.7439], ["O", 0.8431, 0.8619, 0.7903], ["O", 0.9953, 0.237, 0.7337], ["O", 0.3924, 0.3399, 0.6652], ["O", 0.3745, 0.8364, 0.7442], ["Ti", 0.8013, 0.5763, 0.6182], ["O", 0.7336, 0.2102, 0.7184], ["Ti", 0.8555, 0.9282, 0.9087], ["Ti", 0.8821, 0.1795, 0.6871], ["O", 0.8374, 0.8038, 0.8704], ["O", 0.9238, 0.8522, 0.9543], ["O", 0.4702, 0.5782, 0.6828], ["Ti", 0.6937, 0.6942, 0.5372], ["O", 0.5422, 0.0421, 0.5804], ["O", 0.6189, 0.1711, 0.7964], ["Ti", 0.2818, 0.3688, 0.7787], ["O", 0.6003, 0.1481, 0.9818], ["O", 0.7128, 0.0122, 0.8741], ["O", 0.7062, 0.3774, 0.8161], ["O", 0.6644, 0.6251, 0.4839], ["Ti", 0.3481, 0.1889, 0.6931], ["O", 0.9684, 0.0235, 0.8889], ["Ti", 0.4622, 0.3312, 0.8755], ["O", 0.3464, 0.2381, 0.8991], ["Ti", 0.0166, 0.6583, 0.7077], ["O", 0.1901, 0.2383, 0.6912], ["O", 0.9713, 0.0169, 0.5681], ["O", 0.5296, 0.038, 0.4938], ["Ti", 0.3348, 0.4786, 0.6739], ["O", 0.4184, 0.2465, 0.7443], ["O", 0.6415, 0.5926, 0.5827], ["Ti", 0.117, 0.6439, 0.5296], ["O", 0.4266, 0.1172, 0.6504], ["Ti", 0.3233, 0.0791, 0.9067], ["O", 0.8088, 0.7846, 0.5001], ["O", 0.0632, 0.1974, 0.8512], ["O", 0.594, 0.2285, 0.8817], ["Ti", 0.6551, 0.0928, 0.5261], ["O", 0.4068, 0.5329, 0.6067], ["O", 0.3958, 0.3509, 0.9894], ["O", 0.6213, 0.2756, 0.6403], ["Ti", 0.6221, 0.0829, 0.9112], ["O", 0.1295, 0.7115, 0.964], ["O", 0.418, 0.2909, 0.5751], ["Ti", 0.545, 0.6118, 0.928], ["O", 0.0611, 0.0615, 0.7864], ["O", 0.844, 0.1611, 0.8015], ["O", 0.0454, 0.8521, 0.6269], ["Ti", 0.4883, 0.8853, 0.5784], ["Ti", 0.5426, 0.3075, 0.7739], ["O", 0.1778, 0.251, 0.7761], ["O", 0.0141, 0.7356, 0.764], ["O", 0.8101, 0.4267, 0.5994], ["Ti", 0.6847, 0.7646, 0.844], ["Ti", 0.086, 0.018, 0.8428], ["O", 0.0235, 0.2135, 0.9534], ["O", 0.0138, 0.772, 0.5396], ["O", 0.7244, 0.1846, 0.4851], ["O", 0.8251, 0.2445, 0.8875], ["O", 0.2454, 0.0459, 0.9569], ["O", 0.8627, 0.3804, 0.9829], ["Ti", 0.3868, 0.4405, 0.558], ["O", 0.335, 0.8807, 0.5682], ["O", 0.2252, 0.4792, 0.9548], ["O", 0.6777, 0.5117, 0.952], ["Ti", 0.2255, 0.6258, 0.9287], ["O", 0.2302, 0.709, 0.496], ["O", 0.0928, 0.9281, 0.7228], ["O", 0.3818, 0.6598, 0.9297], ["Ti", 0.0063, 0.7181, 0.6023], ["Ti", 0.9309, 0.8811, 0.7387], ["O", 0.168, 0.4494, 0.6481], ["O", 0.5748, 0.7044, 0.9752], ["O", 0.1718, 0.7051, 0.5881]]}, "structure_after_r2scan": {"lattice_angstrom": [[11.229, 0.0, 0.0], [0.0, 11.229, 0.0], [0.0, 0.0, 31.509]], "sites_fractional": [["Ge", 0.044, 0.0401, 0.4389], ["Ge", 0.2471, 0.2427, 0.4343], ["Ge", 0.9838, 0.4745, 0.4422], ["Ge", 0.2724, 0.7663, 0.4445], ["Ge", 0.4828, 0.9753, 0.4429], ["Ge", 0.777, 0.2691, 0.4409], ["Ge", 0.4543, 0.451, 0.4534], ["Ge", 0.744, 0.7273, 0.4485], ["Ge", 0.3787, 0.114, 0.3965], ["Ge", 0.3726, 0.6108, 0.4046], ["Ge", 0.8817, 0.1269, 0.3975], ["Ge", 0.8736, 0.6188, 0.4004], ["Si", 0.125, 0.3768, 0.3965], ["Si", 0.1358, 0.8796, 0.4003], ["Si", 0.6199, 0.3762, 0.4058], ["Si", 0.6322, 0.8694, 0.4038], ["Si", 0.2504, 0.9968, 0.354], ["Si", 0.2491, 0.501, 0.3559], ["Si", 0.7503, 0.9962, 0.3578], ["Si", 0.7419, 0.4978, 0.3578], ["Ge", 0.0024, 0.253, 0.3534], ["Ge", 0.0023, 0.7532, 0.3581], ["Ge", 0.5048, 0.252, 0.3572], ["Ge", 0.5023, 0.7454, 0.3592], ["Ge", 0.1264, 0.1236, 0.3118], ["Ge", 0.3736, 0.3764, 0.3118], ["Ge", 0.1264, 0.6236, 0.3118], ["Ge", 0.3736, 0.8764, 0.3118], ["Ge", 0.6264, 0.1236, 0.3118], ["Ge", 0.8736, 0.3764, 0.3118], ["Ge", 0.6264, 0.6236, 0.3118], ["Ge", 0.8736, 0.8764, 0.3118], ["Ge", 0.0014, 0.9986, 0.2663], ["Ge", 0.2486, 0.2514, 0.2663], ["Ge", 0.0014, 0.4986, 0.2663], ["Ge", 0.2486, 0.7514, 0.2663], ["Ge", 0.5014, 0.9986, 0.2663], ["Ge", 0.7486, 0.2514, 0.2663], ["Ge", 0.5014, 0.4986, 0.2663], ["Ge", 0.7486, 0.7514, 0.2663], ["Ge", 0.3736, 0.1236, 0.2217], ["Ge", 0.3736, 0.6236, 0.2217], ["Ge", 0.8736, 0.1236, 0.2217], ["Ge", 0.8736, 0.6236, 0.2217], ["Si", 0.1264, 0.3764, 0.2217], ["Si", 0.1264, 0.8764, 0.2217], ["Si", 0.6264, 0.3764, 0.2217], ["Si", 0.6264, 0.8764, 0.2217], ["Si", 0.2486, 0.9986, 0.1782], ["Si", 0.2486, 0.4986, 0.1782], ["Si", 0.7486, 0.9986, 0.1782], ["Si", 0.7486, 0.4986, 0.1782], ["Ge", 0.0014, 0.2514, 0.1782], ["Ge", 0.0014, 0.7514, 0.1782], ["Ge", 0.5014, 0.2514, 0.1782], ["Ge", 0.5014, 0.7514, 0.1782], ["Ge", 0.1264, 0.1236, 0.1336], ["Ge", 0.3736, 0.3764, 0.1336], ["Ge", 0.1264, 0.6236, 0.1336], ["Ge", 0.3736, 0.8764, 0.1336], ["Ge", 0.6264, 0.1236, 0.1336], ["Ge", 0.8736, 0.3764, 0.1336], ["Ge", 0.6264, 0.6236, 0.1336], ["Ge", 0.8736, 0.8764, 0.1336], ["Ge", 0.9957, 0.0045, 0.0866], ["Ge", 0.2438, 0.2496, 0.0894], ["Ge", 0.9987, 0.5056, 0.0851], ["Ge", 0.2445, 0.7497, 0.0863], ["Ge", 0.5005, 0.0007, 0.0912], ["Ge", 0.7491, 0.2517, 0.0898], ["Ge", 0.4989, 0.5039, 0.0885], ["Ge", 0.7516, 0.7538, 0.0846], ["Ge", 0.3664, 0.1153, 0.0479], ["Ge", 0.3652, 0.6131, 0.0406], ["Ge", 0.8611, 0.1273, 0.0404], ["Ge", 0.8696, 0.6254, 0.0345], ["Si", 0.1268, 0.3732, 0.0434], ["Si", 0.1253, 0.8869, 0.0426], ["Si", 0.6346, 0.3848, 0.0477], ["Si", 0.6246, 0.8918, 0.0443], ["Si", 0.2773, 0.9758, 0.0001], ["Si", 0.2839, 0.4412, 0.9994], ["Si", 0.699, 0.0474, 0.9976], ["Si", 0.7553, 0.4746, 0.9942], ["Ge", 0.9729, 0.2766, 0.0007], ["Ge", 0.0073, 0.7672, 0.9955], ["Ge", 0.5004, 0.2517, 0.015], ["Ge", 0.4833, 0.7719, 0.008], ["O", 0.2901, 0.8545, 0.6539], ["O", 0.94, 0.3326, 0.6653], ["O", 0.2839, 0.4566, 0.7258], ["O", 0.9745, 0.966, 0.4813], ["O", 0.8791, 0.7775, 0.6959], ["O", 0.0589, 0.859, 0.831], ["Ti", 0.7338, 0.0926, 0.7535], ["Ti", 0.2102, 0.8646, 0.6046], ["O", 0.8345, 0.1557, 0.6279], ["Ti", 0.5324, 0.8478, 0.7553], ["O", 0.685, 0.5834, 0.6588], ["O", 0.1431, 0.1472, 0.4623], ["O", 0.0168, 0.5354, 0.5726], ["O", 0.949, 0.3895, 0.8054], ["O", 0.7437, 0.6593, 0.813], ["O", 0.0236, 0.408, 0.8908], ["O", 0.7384, 0.0091, 0.9489], ["O", 0.7813, 0.5308, 0.7429], ["O", 0.2304, 0.0195, 0.8634], ["O", 0.0627, 0.2596, 0.5877], ["O", 0.6193, 0.9801, 0.7407], ["O", 0.4246, 0.3482, 0.8117], ["O", 0.9415, 0.6126, 0.6462], ["Ti", 0.2411, 0.853, 0.7079], ["O", 0.1798, 0.0286, 0.6008], ["O", 0.5785, 0.7954, 0.5366], ["Ti", 0.0717, 0.3669, 0.693], ["O", 0.4665, 0.4885, 0.5083], ["Ti", 0.9329, 0.7699, 0.8165], ["Ti", 0.907, 0.9065, 0.5267], ["O", 0.5191, 0.7767, 0.6219], ["O", 0.7559, 0.9764, 0.531], ["O", 0.031, 0.4986, 0.7222], ["O", 0.6042, 0.6893, 0.8825], ["O", 0.8284, 0.6984, 0.5796], ["O", 0.4673, 0.0134, 0.9098], ["O", 0.2028, 0.498, 0.8151], ["Ti", 0.7413, 0.2731, 0.6042], ["O", 0.6014, 0.7108, 0.7357], ["O", 0.4974, 0.4484, 0.8974], ["Ti", 0.9789, 0.2562, 0.8979], ["Ti", 0.6331, 0.5664, 0.7161], ["O", 0.3722, 0.8736, 0.9875], ["Ti", 0.0104, 0.244, 0.7925], ["O", 0.0223, 0.0909, 0.6667], ["O", 0.6525, 0.2222, 0.5605], ["O", 0.2236, 0.4583, 0.5496], ["Ti", 0.5022, 0.1856, 0.6031], ["O", 0.8825, 0.3689, 0.4639], ["Ti", 0.109, 0.4153, 0.5899], ["O", 0.1548, 0.7065, 0.6994], ["O", 0.8672, 0.035, 0.7227], ["Ti", 0.5343, 0.6193, 0.6259], ["O", 0.1433, 0.623, 0.883], ["Ti", 0.0398, 0.1008, 0.605], ["O", 0.3449, 0.3358, 0.4651], ["Ti", 0.107, 0.0875, 0.7208], ["O", 0.5578, 0.8372, 0.8111], ["Ti", 0.7402, 0.2488, 0.8349], ["O", 0.2632, 0.0367, 0.7123], ["Ti", 0.8183, 0.5144, 0.7978], ["O", 0.3831, 0.866, 0.4619], ["O", 0.0434, 0.549, 0.4861], ["O", 0.9481, 0.6005, 0.8293], ["Ti", 0.0718, 0.5134, 0.8503], ["O", 0.5642, 0.435, 0.7413], ["O", 0.8358, 0.8783, 0.7884], ["O", 0.9965, 0.2335, 0.7315], ["O", 0.3877, 0.3311, 0.6623], ["O", 0.3731, 0.8352, 0.741], ["Ti", 0.7996, 0.5704, 0.6156], ["O", 0.7346, 0.2079, 0.7145], ["Ti", 0.8562, 0.9174, 0.9102], ["Ti", 0.8796, 0.1799, 0.6836], ["O", 0.8416, 0.7963, 0.8709], ["O", 0.9245, 0.8453, 0.9557], ["O", 0.471, 0.5718, 0.6795], ["Ti", 0.6907, 0.6846, 0.5337], ["O", 0.5426, 0.0361, 0.577], ["O", 0.6248, 0.1839, 0.7932], ["Ti", 0.2767, 0.3999, 0.7804], ["O", 0.5967, 0.1471, 0.9814], ["O", 0.6916, 0.9621, 0.8735], ["O", 0.7112, 0.4007, 0.8197], ["O", 0.66, 0.6213, 0.4799], ["Ti", 0.3425, 0.1781, 0.6882], ["O", 0.9628, 0.0125, 0.8869], ["Ti", 0.4656, 0.32, 0.8712], ["O", 0.3457, 0.2352, 0.8959], ["Ti", 0.0063, 0.6537, 0.7057], ["O", 0.1873, 0.2342, 0.692], ["O", 0.9604, 0.0089, 0.5677], ["O", 0.5221, 0.044, 0.4906], ["Ti", 0.3357, 0.4724, 0.6701], ["O", 0.4282, 0.2178, 0.7367], ["O", 0.6394, 0.5844, 0.5795], ["Ti", 0.1161, 0.6377, 0.5269], ["O", 0.4139, 0.1078, 0.6435], ["Ti", 0.3177, 0.0781, 0.9062], ["O", 0.8084, 0.775, 0.4979], ["O", 0.0536, 0.1941, 0.8503], ["O", 0.5967, 0.2106, 0.8753], ["Ti", 0.6514, 0.0901, 0.5218], ["O", 0.4059, 0.5279, 0.6042], ["O", 0.3944, 0.3513, 0.9887], ["O", 0.61, 0.2699, 0.6363], ["Ti", 0.6172, 0.0651, 0.906], ["O", 0.1354, 0.7104, 0.9687], ["O", 0.4117, 0.2869, 0.5707], ["Ti", 0.547, 0.6051, 0.9267], ["O", 0.0736, 0.0719, 0.7837], ["O", 0.8437, 0.1671, 0.799], ["O", 0.0455, 0.8446, 0.6248], ["Ti", 0.4919, 0.8783, 0.5762], ["Ti", 0.5308, 0.2985, 0.7675], ["O", 0.1733, 0.2844, 0.7803], ["O", 0.9888, 0.7276, 0.7613], ["O", 0.8072, 0.4195, 0.5974], ["Ti", 0.679, 0.7788, 0.8445], ["Ti", 0.0812, 0.0181, 0.8405], ["O", 0.0195, 0.2145, 0.9518], ["O", 0.0119, 0.7659, 0.5381], ["O", 0.7263, 0.1811, 0.4826], ["O", 0.8226, 0.2395, 0.8853], ["O", 0.2432, 0.0476, 0.9568], ["O", 0.862, 0.3819, 0.9815], ["Ti", 0.3846, 0.4384, 0.5549], ["O", 0.3393, 0.8692, 0.5663], ["O", 0.2172, 0.4734, 0.9554], ["O", 0.6714, 0.5119, 0.9553], ["Ti", 0.2242, 0.6226, 0.9323], ["O", 0.226, 0.7079, 0.4938], ["O", 0.0829, 0.919, 0.7221], ["O", 0.3833, 0.641, 0.9295], ["Ti", 0.0049, 0.7117, 0.5999], ["Ti", 0.9196, 0.8756, 0.7352], ["O", 0.1688, 0.4431, 0.6454], ["O", 0.5734, 0.7235, 0.966], ["O", 0.1708, 0.6991, 0.5857]]}, "definitions": "The barrier for holes is the channel's valence edge less the insulator's, and that for electrons is the insulator's conduction edge less the channel's. By our own rule, the glass's valence edge passes over one filled level for every 20 anions, which in oxides usually puts it 0.2 to 0.7 eV under the highest, and with nitrogen can put it further. Its conduction edge passes over up to as many empty levels that are spread over fewer than ten atoms.", "run_times": ["r²SCAN and HSE06 on the channel's crystal in our DFT code (8 atoms): 227 s on 16 vCPUs (AMD EPYC).", "melt, quench and vibrations of the glass with PET-MAD, 6 runs (105 atoms): 1,273 to 3,228 s each on 4 vCPUs (AMD EPYC, Intel Xeon).", "r²SCAN relaxation of the glass in our DFT code, 6 runs (105 atoms): 143 to 1,404 s each on 16 vCPUs (AMD EPYC, Intel Xeon).", "levels of the glass in our DFT code, once with HSE06 and twice with dielectric-dependent PBE0, 6 runs (105 atoms): 282 to 732 s each on 16 vCPUs (AMD EPYC).", "melt and quench of the insulator on the channel with PET-MAD, 10 runs (227 atoms): 776 to 1,218 s each on 16 vCPUs (AMD EPYC, Intel Xeon).", "r²SCAN relaxation of the stack in our DFT code, 10 runs (227 atoms): 209 to 519 s each on 16 vCPUs (AMD EPYC, Intel Xeon)."]}